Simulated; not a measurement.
{"formula": "C16H14INO", "space_group": "P2_1", "property": "orbital make-up of the electronic states", "method": {"name": "r²SCAN+rVV10, with Löwdin's projections of the states", "program": "our DFT code", "known_error": "In our tests on 61 crystals, our DFT code and VASP agreed within 0.05 eV on a centre and 1 point on a share nine times in ten, but another choice of orbitals often changes a share by 10 to 60% of itself, and typically moves a centre by 0.1 eV, or by 0.3 for an early metal's d and 0.7 for a metal's p."}, "notes": ["Our DFT code projects the states on free atoms' orbitals, made orthogonal by Löwdin's method, and our own script averages over energy, so counts and shares are approximate.", "A shell's centre is the mean energy of the middle 80% of its filled states, over all its element's atoms, and its marks are the means around their 10% and 90% points. Its count includes its share of the bonds, so a formally empty shell has one too.", "Energies are from the valence-band top, and states are counted down to −12 eV. A shell may have gaps between its marks, so its centre is a mean and needn't be a level. Weight in a distant band can pull a mark far out, and the centre too.", "The shares of the highest filled and the lowest empty state are means over any states that are degenerate with them. Those within 0.3 eV can differ, since a flatter band nearby can outweigh that state.", "The rest of the states lies in shells that aren't named, such as most elements' outer s, or in no orbital, as between the atoms.", "These states are calculated without spin–orbit coupling, which would split I 5p.", "The remaining notes are on the crystal's structure and ground state.", "In a crystal of molecules, the gap in r²SCAN+rVV10 was typically 35 to 45% narrower than by G₀W₀ in our tests."], "caution": "Some of these results are doubtful; see the notes after them.", "values": {"filled_shells": {"C 2p": {"electrons_per_atom": 2.8, "centre_eV": -4.62, "lower_mark_eV": -9.5, "upper_mark_eV": -1.1}, "H 1s": {"electrons_per_atom": 0.7, "centre_eV": -5.47, "lower_mark_eV": -10.0, "upper_mark_eV": -2.7}, "O 2p": {"electrons_per_atom": 4.8, "centre_eV": -3.38, "lower_mark_eV": -8.3, "upper_mark_eV": -0.6}, "N 2p": {"electrons_per_atom": 3.6, "centre_eV": -3.84, "lower_mark_eV": -9.6, "upper_mark_eV": -0.9}, "I 5p": {"electrons_per_atom": 4.9, "centre_eV": -1.7, "lower_mark_eV": -4.4, "upper_mark_eV": -0.6}}, "shares_within_0.3_eV_of_the_valence_band_top_percent": {"C 2p": 75, "I 5p": 16, "O 2p": 4, "N 2p": 2, "H 1s": 1, "the rest": 2}, "shares_within_0.3_eV_of_the_conduction_band_bottom_percent": {"C 2p": 75, "N 2p": 12, "I 5p": 3, "H 1s": 1, "the rest": 8}, "shares_of_the_highest_filled_state_percent": {"C 2p": 73, "I 5p": 20, "N 2p": 2, "O 2p": 2, "H 1s": 1, "the rest": 2}, "shares_of_the_lowest_empty_state_percent": {"C 2p": 72, "N 2p": 14, "I 5p": 4, "H 1s": 2, "the rest": 8}}, "structure": {"cell": {"a": 7.119, "b": 9.226, "c": 10.822, "beta": 97.34}, "sites": [["C", "2a", 0.0027, 0, 0.3585], ["C", "2a", 0.0065, 0.5136, 0.4204], ["C", "2a", 0.043, 0.6041, 0.7333], ["C", "2a", 0.1184, 0.0366, 0.4842], ["C", "2a", 0.1204, 0.4965, 0.3479], ["C", "2a", 0.1374, 0.5598, 0.8475], ["C", "2a", 0.1398, 0.3198, 0.7669], ["C", "2a", 0.1844, 0.4145, 0.866], ["C", "2a", 0.2602, 0.486, 0.2664], ["C", "2a", 0.2929, 0.9362, 0.5072], ["C", "2a", 0.3151, 0.6113, 0.2068], ["C", "2a", 0.3511, 0.3544, 0.2475], ["C", "2a", 0.4367, 0.9619, 0.4167], ["C", "2a", 0.459, 0.6059, 0.1322], ["C", "2a", 0.4505, 0.9748, 0.8838], ["C", "2a", 0.4955, 0.3487, 0.1727], ["H", "2a", 0.0043, 0.7162, 0.7151], ["H", "2a", 0.1111, 0.243, 0.5359], ["H", "2a", 0.1716, 0.6378, 0.922], ["H", "2a", 0.1771, 0.2057, 0.7746], ["H", "2a", 0.2436, 0.8238, 0.5026], ["H", "2a", 0.2454, 0.7133, 0.2208], ["H", "2a", 0.2538, 0.3758, 0.9547], ["H", "2a", 0.3124, 0.2582, 0.2957], ["H", "2a", 0.3574, 0.9571, 0.6024], ["H", "2a", 0.3738, 0.9484, 0.3197], ["H", "2a", 0.4336, 0.7467, 0.8389], ["H", "2a", 0.4469, 0.3845, 0.5651], ["H", "2a", 0.4957, 0.0711, 0.4275], ["H", "2a", 0.5002, 0.7039, 0.0875], ["O", "2a", 0.1831, 0.1814, 0.4838], ["N", "2a", 0.0489, 0.3613, 0.6573], ["I", "2a", 0.2273, 0.9718, 0.9935]], "relaxed_in": "r²SCAN+rVV10", "starting_structure": "a measured one from the Crystallography Open Database"}, "ground_state": {"method": "r²SCAN+rVV10", "program": "our DFT code", "energy_above_hull_meV_per_atom": 274, "magnetic_order": "none"}, "notes_on_the_results": {"notes": ["What a shell has below the lowest energy that is counted, as in the 2s bands of N, O and F, is left out, so its count can be short. That limit may run through a band here, so the marks and centres of H 1s may depend on it."]}, "run_times": {"this_property": ["Our DFT code, r²SCAN+rVV10 single point with density of states (66 atoms, 36 k-points, 288-point k-mesh for the density of states): 3.6 min on 16 vCPUs (AMD EPYC)."]}}